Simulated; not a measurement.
{"material": "Cu₅Sn₄ with In on 1 of 12 Sn sites", "family": "alloyed compounds of solder joints and wire bonds", "design": {"compound": "Cu5Sn4", "pad_additive": "none", "pad_percent": 40, "solder_additive": "In", "solder_percent": 10}, "formula": "Cu15Sn11In", "started_from": "a structure of the plain compound from a list of calculated crystals, which a learned potential may have relaxed", "space_group_of_that_start": "C2", "method": "r²SCAN, at 0 K, with the cell and atoms relaxed and without spin–orbit coupling", "check_against_measurements": {"summary": "For plain compounds the change of volume passed its check against diffraction, where differences between two missed by 1.6 percentage points (root mean square, 106 crystals), or 2.1 for those of Fe and Co (19). So did an additive's effect on it in alloys without Fe or Co, missing by 0.8 in 10 series. The heat was compared with calorimetry on 52 crystals, and on 11 additions, whose effects it missed by 3.7 kJ for each mole of atoms, against a bar of 2.5, and the energy above rivals is unchecked.", "properties": {"change of volume": {"bar": "missed, with an error in an additive's effect of 1.01 percentage points in alloys with Fe or Co, the only ones that missed, against a bar of 1 and 1.7 for predicting no change", "least_change_taken_as_resolved": "2.2 percentage points"}, "heat of reaction": {"bar": "missed, with an error in a change of 11 kJ for each mole of atoms, against a bar of 8 and 27 for predicting no change", "least_change_taken_as_resolved": "11.1 kJ/mol of atoms"}}}, "warnings": "The compound is in the lowest of the ordered structures that were tried, which isn't always the one that is known, and it may form only when hot or under pressure. Most measured compounds of Cu, Ni, Fe and Co give out more heat than is calculated, so a positive heat needn't mean that one doesn't form. The rivals are the elements and a list of binary compounds, calculated in the same way, with no solid solutions or ternary compounds. Phonons aren't tested.", "volume_change_on_forming_from_the_solid_elements_percent": -6.14, "heat_of_formation_kJ_per_mole_of_atoms": -3.37, "energy_above_its_rivals_kJ_per_mole_of_atoms": 1.16, "rivals_lowest_mixture_by_shares_of_the_atoms": {"Cu": 0.062, "Cu7In3": 0.123, "CuSn": 0.815}, "largest_move_of_an_atom_on_relaxing_angstrom": 0.04, "largest_strain_of_the_cells_shape_percent": 0.2, "passes_the_test_of_stability": true, "test_of_stability": "On relaxing, no atom moves by over 0.6 Å and the cell's shape strains by at most 12%. The crystal also lies at most 5 kJ for each mole of atoms above its rivals, or, if the compound without additives already lies above its own rivals, at most 5 kJ more than that.", "volume_cubic_angstrom_per_atom": 17.418, "density_g_per_cm3": 8.382, "structure_before_relaxing": {"cell_angstrom": [[7.3069, 0.0, 0.0], [-3.6535, 6.339, 0.0], [0.0, -0.097, 10.1425]], "symbols": ["Cu", "Cu", "Cu", "Cu", "Cu", "Cu", "Cu", "Cu", "Cu", "Cu", "Cu", "Cu", "Cu", "Cu", "Cu", "Sn", "Sn", "Sn", "Sn", "Sn", "Sn", "Sn", "Sn", "Sn", "Sn", "In", "Sn"], "fractional_positions": [[0.32092, 0.0, 0.0], [0.99669, 0.01742, 0.62337], [0.97927, 0.98258, 0.37663], [0.01099, 0.01463, 0.87467], [0.99636, 0.98537, 0.12533], [0.31417, 0.34015, 0.74992], [0.97402, 0.65985, 0.25008], [0.31176, 0.6496, 0.62294], [0.66216, 0.3504, 0.37706], [0.31354, 0.66648, 0.87472], [0.64706, 0.33352, 0.12528], [0.61927, 0.32064, 0.87464], [0.29863, 0.67936, 0.12536], [0.63184, 0.33773, 0.62374], [0.29411, 0.66227, 0.37626], [0.67828, 0.0, 0.0], [0.65138, 0.0, 0.5], [0.94821, 0.32586, 0.75032], [0.62235, 0.67414, 0.24968], [0.95553, 0.6417, 0.98057], [0.31383, 0.3583, 0.01943], [0.97472, 0.66263, 0.51998], [0.31209, 0.33737, 0.48002], [0.32224, 0.98054, 0.73048], [0.34171, 0.01947, 0.26952], [0.67141, 0.70163, 0.75017], [0.96978, 0.29837, 0.24983]]}, "structure_after_relaxing": {"cell_angstrom": [[7.3041, 0.0046, -0.0018], [-3.6481, 6.3322, 0.0063], [-0.0026, -0.0884, 10.1645]], "symbols": ["Cu", "Cu", "Cu", "Cu", "Cu", "Cu", "Cu", "Cu", "Cu", "Cu", "Cu", "Cu", "Cu", "Cu", "Cu", "Sn", "Sn", "Sn", "Sn", "Sn", "Sn", "Sn", "Sn", "Sn", "Sn", "In", "Sn"], "fractional_positions": [[0.32074, -0.00039, 0.00118], [0.99594, 0.01747, 0.6235], [0.97802, 0.98474, 0.37661], [0.01071, 0.01564, 0.87404], [0.99465, 0.98673, 0.12563], [0.31803, 0.34403, 0.74859], [0.97197, 0.65904, 0.25115], [0.31187, 0.65236, 0.62357], [0.66052, 0.34633, 0.37692], [0.31259, 0.66788, 0.87415], [0.64665, 0.3313, 0.12537], [0.62103, 0.31917, 0.87446], [0.2968, 0.67674, 0.12527], [0.63387, 0.3333, 0.6234], [0.29648, 0.66368, 0.37694], [0.67694, -0.00093, -0.00198], [0.65069, -0.00134, 0.50142], [0.95173, 0.32772, 0.75167], [0.6215, 0.67149, 0.24852], [0.95528, 0.64398, 0.98021], [0.31494, 0.35787, 0.01664], [0.97419, 0.6633, 0.52069], [0.31352, 0.33757, 0.48149], [0.31976, 0.98212, 0.732], [0.33746, 0.01774, 0.26877], [0.67402, 0.70098, 0.7509], [0.97241, 0.30148, 0.24888]]}, "additives_sites": "One ordered arrangement, the lowest that the learned potential PET-MAD found on relaxing candidates. It also gave the starting volume.", "unused_percentage": "Where the design's additive is \"none\", nothing is added, and the percentage beside it has no effect.", "run_times": ["search of arrangements with the learned potential PET-MAD (27 atoms): 19 s on 16 vCPUs (AMD EPYC).", "r²SCAN relaxation of the cell (27 atoms): 301 s on 16 vCPUs (AMD EPYC).", "r²SCAN relaxation of the cell (27 atoms): 316 s on 60 vCPUs (AMD EPYC).", "r²SCAN bands in the DFT code (27 atoms): 174 s on 60 vCPUs (AMD EPYC)."]}